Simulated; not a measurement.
{"formula": "C3H11MnNO8P2", "space_group": "P-1", "property": "band gap", "method": {"name": "HSE06, without phonons or spin–orbit coupling", "program": "dft"}, "notes": ["Whether the gap is direct is judged in the zone of the magnetic cell, which is twice as large as the crystal's primitive cell and folds its bands.", "Excitations within a partly filled d shell can absorb light far below this gap.", "The remaining notes are on the crystal's structure and ground state.", "r²SCAN+U+rVV10 can choose the wrong magnetic order, or give one to a crystal that really has none."], "structure": {"cell": {"a": 5.546, "b": 8.867, "c": 9.581, "alpha": 92.91, "beta": 104, "gamma": 98.36}, "sites": [["N", "2i", 0.1817, 0.1978, 0.225], ["H", "2i", 0.0926, 0.9863, 0.8835], ["H", "2i", 0.0933, 0.0778, 0.662], ["H", "2i", 0.1018, 0.2435, 0.3016], ["H", "2i", 0.1982, 0.0318, 0.4191], ["H", "2i", 0.1498, 0.2578, 0.1356], ["H", "2i", 0.2288, 0.7063, 0.0209], ["H", "2i", 0.2238, 0.9904, 0.1309], ["H", "2i", 0.3727, 0.2133, 0.2711], ["H", "2i", 0.387, 0.5876, 0.8992], ["H", "2i", 0.4195, 0.3446, 0.9565], ["H", "2i", 0.4523, 0.0562, 0.6482], ["Mn", "2i", 0.3847, 0.4023, 0.6194], ["C", "2i", 0.0979, 0.9506, 0.3265], ["C", "2i", 0.0956, 0.0307, 0.1886], ["C", "2i", 0.2186, 0.8065, 0.3426], ["P", "2i", 0.0734, 0.6465, 0.2033], ["P", "2i", 0.2247, 0.7475, 0.5261], ["O", "2i", 0.0462, 0.3081, 0.4697], ["O", "2i", 0.069, 0.7161, 0.0539], ["O", "2i", 0.2016, 0.404, 0.7967], ["O", "2i", 0.2479, 0.5299, 0.2265], ["O", "2i", 0.3506, 0.882, 0.6362], ["O", "2i", 0.391, 0.6215, 0.5428], ["O", "2i", 0.4548, 0.6825, 0.9618], ["O", "2i", 0.4765, 0.8313, 0.3314]], "relaxed_in": "r²SCAN+U+rVV10 (U = 1.7 eV on Mn)", "starting_structure": "a measured one from the Crystallography Open Database"}, "values": {"band_gap_eV": 5.54, "gap_type": "direct", "least_direct_gap_eV": 5.54, "sizes_of_the_largest_moments_within_atomic_spheres_μB": {"Mn": 4.23}}, "ground_state": {"method": "r²SCAN+U+rVV10", "program": "dft", "energy_above_hull_meV_per_atom": 112, "band_gap_eV": 4.39, "magnetic_order": "antiferromagnetic"}, "notes_on_the_results": {"on_the_method": {"known_error": "We have no test on such salts of divalent manganese, and in our tests on ten ionic halides without moments, to which it gave 4 to 6 eV, HSE06 was 1.1 to 2.6 eV narrower than the measured band gap."}}, "run_times": {"this_property": ["HSE06 single point with band energies (104 atoms, 8 k-points, bands at 4 k-points, spin-polarised): 88 s on 32 vCPUs (AMD EPYC)."]}}